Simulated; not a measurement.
{"formula": "NaInS2", "space_group": "R-3m", "property": "band gap under pressure", "method": {"name": "r²SCAN, from cells of slightly less and more volume with the shape and atoms relaxed, at 0 K", "program": "dft", "known_error": "In our tests of r²SCAN on nine mostly stiff crystals without moments, the gap's dE/d ln V was on average 1.0 eV from the measured one and its dE/dP 7 meV per GPa, though a soft crystal's error per GPa can be many times that."}, "notes": ["The remaining notes are on the crystal's structure and ground state.", "The gap in r²SCAN is typically 20 to 30% too narrow, by our tests."], "caution": "Some of these results are doubtful; see the notes after them.", "values": {"gap_slope_with_pressure_meV_per_GPa": 14.9, "gap_slope_with_log_volume_eV": -0.77, "least_direct_gap_slope_with_log_volume_eV": -1.24, "hydrostatic_bulk_modulus_GPa": 51.8}, "structure": {"cell": {"a": 3.822, "c": 19.915}, "sites": [["Na", "3a", 0, 0, 0], ["In", "3b", 0, 0, 0.5], ["S", "6c", 0, 0, 0.24]], "relaxed_in": "r²SCAN", "starting_structure": "a measured one from the Crystallography Open Database"}, "ground_state": {"method": "r²SCAN", "program": "dft", "energy_above_hull_meV_per_atom": 0, "band_gap_eV": 2.31, "magnetic_order": "none"}, "notes_on_the_results": {"notes": ["With 2% less and more volume (steps of 0.02 in ln V), and the shape and atoms relaxed, the pressure changes by +1.08 and −0.99 GPa, which is a bulk modulus of 51.8 GPa. Each 1% of volume changes a by 0.26% and c by 0.48%.", "The r²SCAN gap changes by +15 meV when squeezed and by −16 meV when stretched, so dE/d ln V is −0.77 eV and dE/dP is 14.9 meV per GPa.", "The least direct gap changes by +25 meV when squeezed and by −25 meV when stretched, so its dE/d ln V is −1.24 eV and its dE/dP is 23.9 meV per GPa.", "A slope of under 1 eV in the volume is within the method's error, so even its sign is unsure.", "The remaining notes are on the crystal's structure and ground state.", "Learned potentials relaxed some other structures of this formula and put them higher, and DFT didn't calculate them, so one may still be lower."]}, "run_times": {"this_property": ["r²SCAN relaxation in a fixed cell, 5 runs (4 atoms, 500 k-points): from 7 s (1 step) to 10 s (2 steps) on 4 vCPUs (AMD EPYC), summing to 43 s.", "r²SCAN single point with band energies, 3 runs (4 atoms, 108 k-points, bands at 37 k-points): 5 to 6 s each on 4 vCPUs (AMD EPYC), summing to 17 s.", "Together these used 4.0 vCPU-minutes."]}}